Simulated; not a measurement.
{"formula": "CaGe(BO3)2", "space_group": "R-3", "property": "point defect", "of": {"defect": "Ca vacancy"}, "method": {"name": "r²SCAN supercell at one k-point, searched from several starting structures in PBEsol, corrected for its size, and set against HSE06's band edges", "program": "VASP 6.6.1, with our DFT code for the band edges and the permittivity, and pydefect 0.10.1 for the correction"}, "notes": ["Charges from +4 to −2 were calculated, in a supercell of 110 atoms whose images lie 10.8 Å apart. There, at one mean-value k-point, away from Γ, VASP relaxed 46 defect structures with PBEsol, and then, with r²SCAN, the best at each charge that the defect held. A relaxation stops, often at its first step in the second functional, once it is predicted to gain under 4 meV more in the first or 8 meV in the second, and that gain is counted. One that runs out of steps may have up to 50 meV left. The size correction (after Kumagai and Oba) uses a static permittivity of 7.5 to 9.4 by axis.", "Each charge's spin was chosen at a k-point that splits degenerate levels, and in PBEsol unless another came close there, so a higher one may be the true one. Only the nearest neighbours are listed, so longer bonds may be left out.", "The remaining notes are on the crystal's structure and ground state.", "The gap in r²SCAN is typically 20 to 30% too narrow, by our tests."], "caution": "Some of these results are doubtful; see the notes after them.", "structure": {"cell": {"a": 4.708, "c": 15.637}, "sites": [["Ca", "3a", 0, 0, 0], ["Ge", "3b", 0, 0, 0.5], ["B", "6c", 0, 0, 0.2335], ["O", "18f", 0.0207, 0.4013, 0.9042]], "relaxed_in": "r²SCAN", "starting_structure": "a calculated one, made by putting other elements into a structure from the Materials Project or the Crystallography Open Database and relaxing it with the learned potential PET-OMat"}, "values": {"stable_charges": null, "transition_levels": null, "formation_energy_with_fermi_level_at_valence_band_top_eV": null, "formation_energy_with_fermi_level_in_mid_gap_eV": null}, "ground_state": {"method": "r²SCAN", "program": "our DFT code", "energy_above_hull_meV_per_atom": 6, "magnetic_order": "none"}, "notes_on_the_results": {"notes": ["The band edges are HSE06's, by our DFT code, 6.7 eV apart. Aligned by the mean electrostatic potential, HSE06's valence-band top lies 0.87 eV below r²SCAN's, and its conduction-band bottom 0.34 eV above r²SCAN's, whose gap is 5.49 eV with the supercell's settings. Unless it is said below, a deep level stays put while those edges move, so its depth changes by that edge's shift.", "The defect's levels aren't settled, since at a charge of +2 a run didn't finish or didn't settle.", "The study goes on without counting those runs of the defect, so none of the numbers below is settled. As the Fermi level rises through the gap, the defect's charge goes from +3 to +2, then −1, then −2. (+3/+2) lies 0.66 eV above the valence-band top and 6.04 eV below the conduction-band bottom. (+2/−1) isn't settled: at a charge of 0, a further hole may well be held like the one before it, but this method can't show by how much. The charge of +2 may not be stable at all, since the state at a charge of 0 may lie lower. (−1/−2) lies 2.30 eV above the valence-band top and 4.40 eV below the conduction-band bottom: its hole traps itself on a single O (one with 1 B and 1 Ge neighbours). That comes from the closed shell's own orbital, counted from the band edge, which avoids the self-interaction that spreads such a carrier. This level moves with that edge, so HSE06's shift is no part of its depth.", "At a charge of −2, its 6 nearest O (at first 2.37 Å away) move about 0.05 Å outwards. At a charge of +2, with two unpaired electrons and 98% of the atoms' spin on two O, one O atom nearby moves 1.5 Å towards the site, and then has 1 O at 1.22 Å, while one other O atom moves 1.1 Å towards the site. At a charge of +3, with one unpaired electron and 86% of the atoms' spin on two O, one O atom nearby moves 2.1 Å, into the empty site, and then has 1 O at 1.18 Å, while one other O atom moves 1.7 Å towards the site. At a charge of −1 the defect has the trapped hole. 74% of its orbital is on one O, with 13% on another O nearby. The first O's bond to B, of 1.35 Å, lengthens by 0.04 Å, and its bond to Ge, of 1.83 Å, lengthens by 0.20 Å.", "Formation energy, not settled: 2.03 eV with the Fermi level in mid-gap (2.14 eV at the valence-band top and −4.67 eV at the conduction-band bottom), under the conditions of growth that favour the defect most, with a chemical potential, counted from the element at 0 K, of −6.42 eV for Ca, in equilibrium with O₂ gas at 1000 K and 1 bar, solid GeO₂ from the Materials Project, solid Ca₂B₆O₁₁ from the Materials Project and solid Ca₁₀Ge₁₆B₆O₅₁ from the Materials Project. Under the conditions that favour it least, it costs 1.63 eV more. Where the energy is below zero, the defect would form until it had moved the Fermi level. These energies put the crystal 6 meV per atom above its competing phases of other formulas, which is within the functional's error, so it is taken as level with them, which narrows the chemical potentials' range or fixes them.", "At a charge of −1 the defect can capture an electron from the conduction-band bottom, which frees 4.40 eV. Its luminescence isn't settled, since its levels aren't, so these numbers are only for information. The atoms then move, by 2.1 amu^½ Å in mass-weighted distance, and give 1.46 eV to phonons, so the emission peaks at 2.94 eV. Of that relaxation, 0.37 eV is the correction for the cell's size, mostly for the ions' polarisation beyond it. The motion and its forces are only those within the cell. By the forces that set off that motion, the phonons' mean energy is 93 meV, and so the Huang–Rhys factor is 16. That makes the band 0.87 eV wide at half its height in the cold, and 0.89 eV at 300 K. The two states' parabolas cross 1.5 eV up, which is the classical barrier to capture without light. Any error in HSE06's gap passes into these energies.", "At a charge of +2 at least one starting structure didn't settle, or rearranged the whole cell, and is left out. At a charge of 0 or above, the vacancy's holes can bond the anions around it in many ways. So further starting structures brought those anions together, or moved one towards the empty site. The most promising new structures, if any, were also relaxed in r²SCAN, and count where it finds them clearly lower. A still lower one isn't ruled out.", "These further numbers aren't settled. By r²SCAN's own states, at +4, +3, +2, +1, 0, −1 and −2, without the trapped one, the metastable (0/−1) lies 1.43 eV above the valence-band top, and (+2/−2) lies 1.48 eV above the valence-band top. A carrier in a wide orbital is counted from its band edge there, and moves with it from r²SCAN to HSE06. The energy of so spread a hole depends on the cell. At its one k-point, the perfect crystal's highest filled level lies 0.03 eV below the valence-band top."], "on_the_method": {"known_error": "This sort of defect wasn't checked systematically, but donors' levels deeper than 0.1 eV were 0.4 eV from measured ones on average, and anion vacancies' 0.6 eV; formation energies were 0.5 eV off for Schottky and Frenkel pairs, nearly all in halides, and a like calculation of neutral oxygen vacancies was 0.8 eV off."}}, "run_times": {"this_property": ["Our DFT code, r²SCAN single point (10 atoms, 100 k-points): 3 s on 4 vCPUs (Intel Xeon 6975P-C).", "Our DFT code, HSE06 single point with band energies (10 atoms, 4×4×4 k-mesh, bands at 1 k-point): 20 s on 16 vCPUs (Intel Xeon).", "Our DFT code, r²SCAN single point with band energies (10 atoms, 196 k-points, bands at 4 k-points): 4 s on 4 vCPUs (AMD EPYC).", "Our DFT code, r²SCAN DFPT Γ-point phonons, permittivity and Born charges with their ground state (10 atoms, 100 k-points, further k-points of its own for the field's response): 17 s on 4 vCPUs (Intel Xeon 6975P-C).", "pydefect, finite-size charge corrections, 49 runs: 1 to 4 s each on 4 vCPUs, summing to 2.1 min.", "Its runs, timed or not, include those on the perfect crystal, and any on an element, but not those behind its hull of competing phases."]}}